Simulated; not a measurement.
{"formula": "CuAg3Zn4", "space_group": "P4/mmm", "property": "Bader charges", "method": {"name": "r²SCAN, with Bader's analysis of the density", "program": "our DFT code", "known_error": "In our tests on over 100 crystals, our DFT code's and VASP's mean charges of an element differed by 0.01 e in the median, and by about 0.3 e at most, in perchlorates, where our DFT code's match a calculation with all the electrons."}, "notes": ["Sites are numbered by element in the order of the structure's list, and are given only where an element's atoms differ by 0.05 e or more.", "A Bader charge is not an oxidation state: in a salt it's usually smaller, and in an alloy it also counts how the atoms share the space.", "Our own script averages the atoms' charges, and gives any maximum of the density on a bond between two like atoms of a non-metal or metalloid to those atoms.", "Electrons between the atoms, as in an electride, count as an atom's unless the density has a maximum there."], "structure": {"cell": {"a": 2.968, "c": 13.389}, "sites": [["Cu", "1a", 0, 0, 0], ["Ag", "1b", 0, 0, 0.5], ["Ag", "2g", 0, 0, 0.2368], ["Zn", "2h", 0.5, 0.5, 0.1049], ["Zn", "2h", 0.5, 0.5, 0.3683]], "relaxed_in": "r²SCAN", "starting_structure": "a calculated one from the Alexandria database"}, "values": {"mean_charges_e": {"Cu": -0.2, "Ag": -0.28, "Zn": 0.26}, "charges_of_unlike_sites_e": {"Zn1": 0.23, "Zn2": 0.29}, "mean_basin_volumes_Å3": {"Cu": 13.0, "Ag": 17.6, "Zn": 13.0}}, "ground_state": {"method": "r²SCAN", "program": "our DFT code", "energy_above_hull_meV_per_atom": 24, "magnetic_order": "none"}, "run_times": {"this_property": ["Our DFT code, r²SCAN single point with Bader charges (8 atoms, 864 k-points): 31 s on 4 vCPUs (AMD EPYC)."]}}